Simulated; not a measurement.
{"property": "capture of carriers at a defect's level", "host": "wurtzite AlN", "formula": "AlN", "space_group": "P6_3mc", "defect": "Ti on a site of Al next to Zr on a site of Al", "symbol": "Ti_Al–Zr_Al", "level": "(0/-1)", "series": ["Capture at the levels of Ti_Al–Zr_Al in wurtzite AlN", "Capture at the (0/-1) level of Ti_Al in wurtzite AlN, alone and with a neighbouring defect", "Capture at the (0/-1) level of Zr_Al in wurtzite AlN, alone and with a neighbouring defect"], "method": "Every value is calculated by DFT, and not measured, in our plane-wave PAW DFT code. Each is under its method's name: the screened hybrid HSE06; DD-r²SCAN, which is r²SCAN with a share of 1/ε∞ = 0.236 of unscreened exact exchange; the middle-range hybrid HISS; or plain r²SCAN, whose gap is too narrow. The cell has 160 sites, on r²SCAN's lattice, with one mean-value k-point and smooth cutoffs centred on 480 eV (HSE06 and HISS) and 510 eV (DD-r²SCAN and r²SCAN). Each charge's start came from a search of many sites, shapes and spins in r²SCAN and HSE06, on an earlier build. HSE06 relaxed those starts. To find two states that a downhill path joins, one charge's structure is then given the other charge and relaxed. Each method relaxed both states at those spins, and followed each along the line through the minima, with closed shells kept unpolarised. Lower electronic states were searched for at both minima's structures, and not at the other points. The points take a looser SCF tolerance than the default, which moved a test's energy by under 0.2 meV. Where the carrier leaves its orbital on the defect, the difference of the two curves is extended as a straight line. Levels have Kumagai and Oba's correction (Phys. Rev. B 89, 195205), and count from that method's own band edges. The ions beyond the cell are added, as a second vibration that a point charge displaces, to the relaxation energies, Huang–Rhys factors, light, barriers and cross-sections. Cross-sections follow Alkauskas, Yan and Van de Walle (Phys. Rev. B 90, 075202), on each method's anharmonic curves. All take HSE06's electron–phonon coupling with the bands within 26 meV of the edge, uncorrected for the cell's charge, and a point charge's Sommerfeld factor at HSE06's harmonic mean mass. That analysis is by our own code. There is no spin–orbit coupling, dispersion term, vibrational entropy or narrowing of the gap by vibrations.", "lab_check": {"result": "This kind missed most of the marks that were set before it was compared with measurements. Only its levels passed. The figures are HSE06's, mostly for Si, Ge and GaN, and no gate oxide or silicon nitride was checked.", "levels": "Passed in HSE06 and DD-r²SCAN, and missed in the other two. 55 of 57 were found, and missed by 0.13 eV on average (10% of the gap), and by up to 0.67. DD-r²SCAN's missed by 0.13, HISS's by 0.18 and r²SCAN's by 0.28. Differences within a host missed by 0.14 eV, which is 90% of their mean size, though those over 0.2 eV had the right sign in 93% of pairs. The only three in oxides (Ga₂O₃ and ZnO) were all about 0.4 eV too shallow (34 to 71% of their depth). HSE06's gaps of GaN and AlN are 8% too narrow, and the other hybrids' 5 to 16% too wide. Oxides' gaps may be further off.", "relaxation_energies": "Missed. 20 were too large by 0.17 eV on average (53% of the measured mean), as an offset and not a factor, and the other hybrids' were larger still. In GaN about 0.07 eV of that comes from how the measured ones are defined. Changes within a host were good to 28%, and those over 0.1 eV had the right sign in 96% of pairs. Ten phonon energies were 37% too low, largely as they leave out the ions beyond the cell.", "light": "Missed. All 16 energies were too low, by 0.45 eV on average (17%; DD-r²SCAN's missed by 12% and HISS's by 11%) and by up to 1.3 in ZnO, though changes over 0.2 eV within a host all had the right sign. Ten widths in GaN were within 11% on average, but their order was unreliable.", "cross_sections": "Missed badly. 30 of 44 got a value. The 16 that release under three times their relaxation energy were off by a median factor of 10, and by up to 10⁵. The other 14 were off by a median factor of about 6,000, and by up to 10¹⁰ or more, nearly all too low, as were all 7 at attractive centres.", "barriers": "Missed. The cross-sections' own had a value for only 11, which missed by 0.02 eV on average, or as much as their size. Of the 16 classical barriers on the curves, 8 were under 0.1 eV, and the rest were 0.12 to 2.3 eV. So a high barrier or a small cross-section here doesn't show that the real capture is slow."}, "known_error": "A random sample, of 69 levels of 25 defects, was repeated in HSE06 in a cell about twice as large, at one k-point. In gaps over 2 eV the levels moved by 0.3% of the gap on average, the relaxation energies by 1.5% of their mean and the barriers by 5% of theirs. In narrower gaps those were 1.3%, 7% and 27%, the last mostly in a few cases. Cross-sections typically moved under twofold, but at worst by over 10⁵ (in Ge). By the later, fuller set of those repeats, about one in nine distances between the minima, and one in seven Huang–Rhys factors, moved by 10% or more. Searching 26 crossings in all coordinates changed their barriers by about 20% of their mean, and lowered 5 by over 0.1 eV. In a small cell, VASP's HSE06 repeated 172 sums of the two relaxation energies to 0.3% of their mean in the wider gaps, and to 0.5% in the narrower. In one more it ended in another electronic state, and was 55% higher. A barrier that rests on an extended curve is rough. Searching 61 defects again, with three times the random moves, found a lower state at 7 of their 183 stable charges (4%).", "definitions": "Q is the mass-weighted distance along the straight line from the higher charge's minimum (x = 0) to the lower's (x = 1). A charge's relaxation energy is its energy at the other's structure above its own minimum. Its phonon energy is from the cell's curvature along Q about that minimum, and its Huang–Rhys factor counts the phonons in its relaxation. A barrier on the curves is the least classical energy at which the two states meet, with the carrier at its band's edge. Tunnelling or a crossing off the line can make a real activation energy far lower, and a repulsive centre's field adds to it. Marcus's is (released − λ)²/4λ, for the mean relaxation energy λ, where the two are within twofold. A capture is inverted if it releases more than the final charge's relaxation energy. Light's energies are vertical ones, between the level and that band's edge. They're given where they lie in the gap and both charges keep the carrier on the defect, and don't show that it glows. A width is at half height, for a Gaussian. It takes one vibration along the line for all those in the cell, and so is narrower than they would give wherever soft and stiff ones both take part. A cross-section is for direct capture by many phonons alone, into one final structure, and is the coefficient over √(3kT/m), with the density-of-states mass. It leaves out capture through excited or hydrogen-like states, other vibrations, Auger capture and light, so a real one can be far larger. The carrier is taken to be in its band, though many oxides trap holes by themselves. A host's atom between the sites, with an empty site beside it, has sometimes just swung aside by about 1 Å, with its bonds whole. A small v is a vacancy.", "notes_with_values_in_HSE06_unless_they_name_another_method": ["Some of these results are doubtful; see the notes after them."], "band_gap_eV": {"HSE06": 5.59, "DD-r²SCAN": 6.65, "HISS": 6.62, "r²SCAN": 4.91}, "level_above_valence_band_eV": {"HSE06": 4.71, "DD-r²SCAN": 5.28, "HISS": 5.35, "r²SCAN": 4.13}, "distance_between_the_minima_u½Å": {"HSE06": 1.45, "DD-r²SCAN": 2.27, "HISS": 2.76, "r²SCAN": 1.35}, "longest_move_of_an_atom_Å": {"HSE06": 0.13, "DD-r²SCAN": 0.18, "HISS": 0.22, "r²SCAN": 0.12}, "part_of_each_relaxation_energy_from_ions_beyond_the_cell_eV": 0.2, "states": [{"charge": 0, "net_spin_μB": 2, "structure_in_HSE06": "One Zr lies 0.36 Å from a 4-fold site of Al, with 5 N at 2.03 to 2.70 Å. One Ti lies on a 4-fold site of Al, with 4 N at 1.99 to 2.10 Å. Those two atoms are 2.81 Å apart.", "relaxation_energy_eV": {"HSE06": 0.57, "DD-r²SCAN": 0.63, "HISS": 0.75, "r²SCAN": 0.56}, "phonon_energy_meV": {"HSE06": 38, "DD-r²SCAN": 28, "HISS": 28, "r²SCAN": 40}, "Huang_Rhys_factor": {"HSE06": 12.0, "DD-r²SCAN": 17.0, "HISS": 21.0, "r²SCAN": 11.0}}, {"charge": -1, "net_spin_μB": 1, "structure_in_HSE06": "One Zr lies 0.49 Å from a 4-fold site of Al, with 5 N at 2.09 to 2.59 Å and 1 Ti at 2.66 Å. One Ti lies on a 4-fold site of Al, with 4 N at 2.01 to 2.09 Å. Those two atoms are 2.66 Å apart.", "relaxation_energy_eV": {"HSE06": 0.62, "DD-r²SCAN": 0.93, "HISS": 1.01, "r²SCAN": 0.59}, "phonon_energy_meV": {"HSE06": 42, "DD-r²SCAN": 39, "HISS": 38, "r²SCAN": 43}, "Huang_Rhys_factor": {"HSE06": 12.0, "DD-r²SCAN": 21.0, "HISS": 23.0, "r²SCAN": 11.0}}], "electron_capture": {"reaction": "Ti_Al–Zr_Al(0) + e⁻ → Ti_Al–Zr_Al(-1)", "centre": "neutral", "energy_released_eV": {"HSE06": 0.89, "DD-r²SCAN": 1.36, "HISS": 1.27, "r²SCAN": 0.77}, "barrier_rests_on_an_extended_curve_in": "HSE06 and DD-r²SCAN", "barrier_on_the_curves_eV": {"HSE06": 0.03, "DD-r²SCAN": 0.04, "HISS": 0.02, "r²SCAN": 0.01}, "Marcus's_barrier_eV": {"HSE06": 0.03, "DD-r²SCAN": 0.11, "HISS": 0.04, "r²SCAN": 0.02}, "emitted_light_eV": {"HSE06": 0.27, "DD-r²SCAN": 0.43, "HISS": 0.26, "r²SCAN": 0.18}, "absorbed_light_that_frees_the_carrier_eV": {"HSE06": 1.46, "DD-r²SCAN": 2.0, "HISS": 2.01, "r²SCAN": 1.33}, "direct_multiphonon_cross_section_at_300_K_cm²": {"HSE06": 1.1e-15, "DD-r²SCAN": 1.4e-15, "HISS": 3.9e-15, "r²SCAN": 1.3e-15}, "its_range_among_the_hybrids_in_decades": 0.5, "in_HSE06": {"coupling_eV_per_u½Å": 0.025, "coupling_taken_at": "Ti_Al–Zr_Al(-1)", "Sommerfeld_factor_at_300_K": 1.0, "coefficient_at_300_K_cm³_per_s": 2.4e-08, "cross_section_cm²": {"150 K": 1.4e-15, "450 K": 1e-15}, "its_activation_energy_near_300_K_eV": -0.01}}, "hole_capture": {"reaction": "Ti_Al–Zr_Al(-1) + h⁺ → Ti_Al–Zr_Al(0)", "centre": "attractive", "energy_released_eV": {"HSE06": 4.71, "DD-r²SCAN": 5.28, "HISS": 5.35, "r²SCAN": 4.13}, "barrier_rests_on_an_extended_curve_in": "HISS", "barrier_on_the_curves_eV": {"HSE06": "over 2.5", "DD-r²SCAN": "over 2.5", "HISS": "over 2.5", "r²SCAN": "over 2.5"}, "Marcus's_barrier_eV": {"HSE06": "over 2.5", "DD-r²SCAN": "over 2.5", "HISS": "over 2.5", "r²SCAN": "over 2.5"}, "emitted_light_eV": {"HSE06": 4.13, "DD-r²SCAN": 4.65, "HISS": 4.6, "r²SCAN": 3.58}, "its_width_at_0_K_eV": {"HSE06": 0.45, "DD-r²SCAN": 0.43, "r²SCAN": 0.45}, "absorbed_light_that_frees_the_carrier_eV": {"HSE06": 5.33, "DD-r²SCAN": 6.22, "HISS": 6.36, "r²SCAN": 4.72}, "doubts_on_the_cross_section": "In HSE06 the capture releases over three times its relaxation energy, where one vibration gives far too little, and other routes usually take over. An attractive centre often captures much faster through its hydrogen-like states.", "direct_multiphonon_cross_section_at_300_K_cm²": {"HSE06": "under 1e-24", "DD-r²SCAN": "under 1e-24", "HISS": "under 1e-24", "r²SCAN": "under 1e-24"}, "in_HSE06": {"coupling_eV_per_u½Å": 0.014, "coupling_taken_at": "Ti_Al–Zr_Al(0)", "Sommerfeld_factor_at_300_K": 16.0}}, "agreement_between_methods": {"the_level_lies": {"in the gap's upper half": "HSE06, DD-r²SCAN, HISS and r²SCAN"}, "the_lower_barrier_on_the_curves_is": {"the electron's": "HSE06, DD-r²SCAN, HISS and r²SCAN"}, "the_electron's_capture_is": {"inverted": "HSE06, DD-r²SCAN, HISS and r²SCAN"}, "the_hole's_capture_is": {"inverted": "HSE06, DD-r²SCAN, HISS and r²SCAN"}, "range_of_λ_among_the_hybrids_as_percent_of_its_mean": 37}, "atoms_in_HSE06": {"orbital_that_takes_the_carrier": "By Löwdin's projections at x = 0.5 and one k-point, which can make like atoms differ, it has 67% on Ti1 (mostly d) and 19% on Zr1 (mostly d), and 1% on the half of the atoms that is furthest from the defect.", "bonds_and_near_distances_that_change_most_Å_from_0_to_-1": ["N7–Zr1 2.223 → 2.375", "N4–Zr1 2.703 → 2.591", "N8–Ti1 2.886 → 2.984", "N3–Zr1 2.028 → 2.087", "N4–Ti1 2.035 → 2.089", "N3–Ti1 2.102 → 2.049"], "columns": "atom | place at x = 0, in Å from the defect's middle | move to x = 1, in Å | moments at x = 0 and 1, in μB | Bader charges likewise", "nearest_atoms": ["Zr1 | 0.00 -0.85 1.12 | 0.00 -0.01 -0.12 | 0.41 0.44 | 2.13 1.79", "Ti1 | 0.00 0.85 -1.12 | 0.00 0.01 0.08 | 1.02 0.08 | 1.67 1.55", "N1 | -1.67 1.81 -1.63 | -0.01 -0.01 0.00 | 0.02 0.01 | -2.33 -2.35", "N2 | 1.67 1.81 -1.63 | 0.01 -0.01 0.00 | 0.02 0.01 | -2.33 -2.35", "N3 | 0.00 1.17 0.96 | 0.00 0.06 0.01 | 0.07 0.03 | -2.18 -2.20", "N4 | 0.00 -1.13 -1.57 | 0.00 -0.02 -0.01 | 0.05 0.04 | -2.37 -2.41", "N5 | -1.74 -1.94 0.82 | -0.04 -0.02 -0.01 | 0.03 0.03 | -2.32 -2.36", "N6 | 1.74 -1.95 0.82 | 0.04 -0.02 -0.01 | 0.03 0.03 | -2.32 -2.36", "N7 | 0.00 -0.92 3.34 | 0.00 0.00 0.03 | 0.02 0.01 | -2.34 -2.39", "N8 | 0.00 0.84 -4.01 | 0.00 0.00 -0.02 | 0.00 0.00 | -2.47 -2.48"]}, "curves_in_HSE06": {"columns": "x | Q in u½Å | the cell's energy in eV above its own minimum, of Ti_Al–Zr_Al(0) | of Ti_Al–Zr_Al(-1). Brackets mark a point that the curve leaves out, as one charge's electrons are changing their state there or before it, and a dash one that wasn't obtained.", "points": ["-2.63 | -3.80 | 2.642 | –", "-1.98 | -2.87 | 1.428 | –", "-1.31 | -1.90 | 0.605 | (1.997)", "-0.62 | -0.90 | 0.134 | (1.052)", "0.00 | 0.00 | 0.000 | 0.420", "0.25 | 0.36 | 0.023 | 0.239", "0.50 | 0.72 | 0.092 | 0.108", "0.75 | 1.08 | 0.209 | 0.027", "1.00 | 1.45 | 0.375 | 0.000", "1.57 | 2.27 | 0.943 | 0.146", "2.15 | 3.10 | 1.797 | 0.609", "2.72 | 3.94 | 2.939 | 1.406", "3.33 | 4.81 | 4.438 | 2.602"]}, "host_crystal": {"primitive_cell_Å": ["3.1071 0.0000 0.0000", "-1.5536 2.6908 0.0000", "0.0000 0.0000 4.9789"], "supercell_matrix": [[-4, 0, 0], [1, -2, 2], [2, 5, 0]], "nearest_image_Å": 12.4, "means_over_directions_in_r²SCAN": {"optical_permittivity": 4.24, "static_permittivity": 8.23, "mean_longitudinal_optical_phonon_meV": 113}, "masses_of_one_band_and_valley_in_HSE06": {"electron": {"density_of_states": 0.3, "harmonic_mean": 0.3}, "hole": {"density_of_states": 1.6, "harmonic_mean": 0.64}}}, "notes_on_the_results": {"notes_with_values_in_HSE06_unless_they_name_another_method": ["In the search for starts Ti_Al–Zr_Al(-1) had another spin within 0.1 eV, so its spin is undecided.", "At the other charge's structure Ti_Al–Zr_Al(-1) has a lower electronic state than the one whose values are given: by 0.17 eV in DD-r²SCAN (net spin 1 μB) and 0.29 eV in HISS (net spin 3 μB).", "In DD-r²SCAN and HISS the carrier changes its orbital on the defect between the minima. The curves keep to one orbital, so barriers beyond that change are less sure."]}, "run_times": ["HSE06 relaxation and search for lower electronic states in our DFT code, 3 runs (160 atoms): 34 to 40 s each on one H100.", "HSE06 in our DFT code: both charges' relaxations, the points of both curves, and the searches for lower electronic states (160 atoms): 235 s on one H100.", "HSE06 relaxation of the perfect supercell, and band edges in the primitive cell, in our DFT code (160 atoms): 16 s on one H200.", "HSE06 electron–phonon couplings with the band edges in our DFT code (160 atoms): 159 s on one H100.", "DD-r²SCAN in our DFT code: both charges' relaxations, the points of both curves, and the searches for lower electronic states (160 atoms): 372 s on one H100.", "DD-r²SCAN relaxation of the perfect supercell, and band edges in the primitive cell, in our DFT code (160 atoms): 17 s on one H200.", "HISS in our DFT code: both charges' relaxations, the points of both curves, and the searches for lower electronic states (160 atoms): 384 s on one H100.", "HISS relaxation of the perfect supercell, and band edges in the primitive cell, in our DFT code (160 atoms): 34 s on one H200.", "r²SCAN in our DFT code: both charges' relaxations, the points of both curves, and the searches for lower electronic states (160 atoms): 842 s on 32 vCPUs (AMD EPYC 9755).", "r²SCAN relaxation of the perfect supercell, and band edges in the primitive cell, in our DFT code (160 atoms): 12 s on one H200."]}